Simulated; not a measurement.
{"formula": "ScMgCo", "space_group": "Cmcm", "property": "orbital make-up of the electronic states", "method": {"name": "r²SCAN, with Löwdin's projections of the states", "program": "our DFT code", "known_error": "In our tests on 61 crystals, our DFT code and VASP agreed within 0.05 eV on a centre and 1 point on a share nine times in ten, but another choice of orbitals often changes a share by 10 to 60% of itself, and typically moves a centre by 0.1 eV, or by 0.3 for an early metal's d and 0.7 for a metal's p."}, "notes": ["Our DFT code projects the states on free atoms' orbitals, made orthogonal by Löwdin's method, and our own script averages over energy, so counts and shares are approximate.", "A shell's centre is the mean energy of the middle 80% of its filled states, over all its element's atoms, and its marks are the means around their 10% and 90% points. Its count includes its share of the bonds, so a formally empty shell has one too.", "Energies are from the Fermi level, and states are counted down to −12 eV, or −17 for Sc 3d. A shell may have gaps between its marks, so its centre is a mean and needn't be a level. Weight in a distant band can pull a mark far out, and the centre too.", "Densities of states are of both spins, and are converged to about 5%, except beside narrow peaks and in dips. Those at the Fermi level are averaged over about 0.1 eV, so beside a steep edge they take in its tail.", "The rest of the states lies in shells that aren't named, such as most elements' outer s, or in no orbital, as between the atoms. Most metals' empty p shells aren't projected on, so their neighbours' counts and shares take in part of that weight.", "The d shell of Sc is wide enough to take in part of the neighbours' states, so its weight in the filled states and at the Fermi level can be too high.", "The remaining notes are on the crystal's structure and ground state.", "r²SCAN puts the magnetic metals Cr, Fe and Co too low in energy beside many of their compounds, so one that has been made can seem unstable, most of all where that element is among its competing phases.", "r²SCAN can give a metal moments that are too large, or that the real one lacks, and can choose the wrong order."], "structure": {"cell": {"a": 3.425, "b": 18, "c": 3.673}, "sites": [["Sc", "4c", 0, 0.0852, 0.25], ["Mg", "4c", 0, 0.3016, 0.25], ["Co", "4c", 0, 0.4593, 0.25]], "relaxed_in": "r²SCAN", "starting_structure": "a calculated one from the Alexandria database"}, "values": {"filled_shells": {"Sc 3d": {"electrons_per_atom": 2.0, "centre_eV": -1.7, "lower_mark_eV": -3.5, "upper_mark_eV": -0.3}, "Co 3d": {"electrons_per_atom": 7.9, "centre_eV": -2.06, "lower_mark_eV": -3.4, "upper_mark_eV": -0.7}}, "states_at_the_fermi_level_per_eV_per_atom": 0.54, "mean_states_per_eV_per_atom_in_ranges_from_the_fermi_level": {"−1.5 to 0 eV": 0.92, "−0.3 to 0 eV": 0.68, "0 to 0.3 eV": 0.46, "0 to 1.5 eV": 0.71}, "shares_at_the_fermi_level_percent": {"Sc 3d": 37, "Co 3d": 25, "the rest": 38}, "states_at_the_fermi_level_per_eV_per_atom_of_its_element": {"Sc 3d": 0.61, "Co 3d": 0.4}}, "ground_state": {"method": "r²SCAN", "program": "our DFT code", "energy_above_hull_meV_per_atom": 71, "magnetic_order": "ferromagnetic"}, "notes_on_the_results": {"notes": ["Within 1.5 eV of the Fermi level the density of states, per eV and atom and averaged over about 0.1 eV, is highest (1.38) at the lower end of that range. Within 1.5 eV of the Fermi level it is lowest (0.34) at +0.35 eV."]}, "run_times": {"this_property": ["Our DFT code, r²SCAN single point with density of states (6 atoms, 1,210 k-points, 7,200-point k-mesh for the density of states, spin-polarised): 80 s on 16 vCPUs (AMD EPYC)."]}}